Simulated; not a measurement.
{"formula": "HfRh4Zn3", "space_group": "P4/mmm", "property": "surface energy and work function", "of": {"face": "(1 0 1)", "termination": "half a plane of Zn, with 2 Rh at 0.88 Å beneath it as cut"}, "method": {"name": "r²SCAN on a slab", "program": "dft", "known_error": "In our r²SCAN tests, work functions were 0.2 eV too low on average and up to 0.7 (37 faces of 16 crystals), and five elements' mean surface energies within 21% of measurement; compounds' are untested."}, "notes": ["The surface stress is rough: in our test on one face of a metal, it went from 0.8 to 1.9 N/m with the mesh and the thickness.", "The cut leaves half of one plane on each side, and a face that ends in a whole plane can have very different values.", "The slab is bare and stoichiometric. A learned potential (PET-OMat) chose its cut and starting positions, from which r²SCAN relaxed it. A reconstruction may have been missed, and no other thickness was tried.", "The values leave out spin–orbit coupling."], "values": {"surface_energy_J_per_m2": 2.31, "work_function_eV": 4.5, "tensile_surface_stress_averaged_over_directions_N_per_m": 1.4, "outer_atoms_move_out_from_slab_middle_A": {"Zn": -0.13}}, "structure": {"cell": {"a": 4.305, "c": 6.113}, "sites": [["Hf", "1a", 0, 0, 0], ["Rh", "4i", 0, 0.5, 0.2602], ["Zn", "1b", 0, 0, 0.5], ["Zn", "1c", 0.5, 0.5, 0], ["Zn", "1d", 0.5, 0.5, 0.5]], "relaxed_in": "r²SCAN", "starting_structure": "a calculated one from the Open Quantum Materials Database", "slab": {"atoms": 48, "thickness_A": 10.6, "surface_cell": {"a": 7.48, "b": 8.61, "gamma": 90.0}}}, "ground_state": {"method": "r²SCAN", "program": "dft", "energy_above_hull_meV_per_atom": 0, "magnetic_order": "none"}, "notes_on_the_results": {"notes": ["The cut breaks 31.1 Rh–Zn (2.60 to 2.68 Å), 15.5 Rh–Rh (2.93 to 3.04 Å), 9.3 Hf–Zn (3.04 to 3.06 Å), 9.3 Zn–Zn (3.04 to 3.06 Å) and 6.2 Hf–Rh (2.68 Å) bonds per nm², for the two new faces together.", "Another cut of this face gives 2.37 J/m², as the mean of its two sides.", "Another cut of this face gives 2.35 J/m², as the mean of its two sides.", "Another cut of this face gives 2.39 J/m², as the mean of its two sides."]}, "run_times": {"this_property": ["The learned potential PET-OMat, first guess at the structure, which DFT may not use (8 atoms): 10 s on 4 vCPUs (Intel Xeon).", "The learned potential PET-OMat, screening and relaxations of candidate slabs, 4 runs (at most 112 atoms): from 33 s (1 face) to 3.6 min (13 faces) on 16 vCPUs (AMD EPYC), summing to 5.5 min.", "r²SCAN relaxation in a fixed cell, 6 runs (cell with vacuum): from 31 s (24 atoms, 81 k-points, 4 steps) to 5.1 min (48 atoms, 25 k-points, 5 steps) on 16 vCPUs (Intel Xeon), summing to 11 min.", "r²SCAN single point, 7 runs: from 36 s (16 atoms, 1,064 k-points) to 4.9 min (48 atoms, 56 k-points, cell with vacuum) on 16 vCPUs (Intel Xeon), summing to 13 min.", "r²SCAN single point, 3 runs (8 atoms): from 24 s (1,859 k-points) to 71 s (1,976 k-points) on 4 vCPUs (Intel Xeon), summing to 2.3 min.", "Together these used 8.0 vCPU-hours.", "These runs were for 6 cuts of its faces together."]}}